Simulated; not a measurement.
{"formula": "LiMg4PdAu2", "space_group": "R-3m", "property": "orbital make-up of the electronic states", "method": {"name": "r²SCAN, with Löwdin's projections of the states", "program": "our DFT code", "known_error": "In our tests on 61 crystals, our DFT code and VASP agreed within 0.05 eV on a centre and 1 point on a share nine times in ten, but another choice of orbitals often changes a share by 10 to 60% of itself, and typically moves a centre by 0.1 eV, or by 0.3 for an early metal's d and 0.7 for a metal's p."}, "notes": ["Our DFT code projects the states on free atoms' orbitals, made orthogonal by Löwdin's method, and our own script averages over energy, so counts and shares are approximate.", "A shell's centre is the mean energy of the middle 80% of its filled states, over all its element's atoms, and its marks are the means around their 10% and 90% points. Its count includes its share of the bonds, so a formally empty shell has one too.", "Energies are from the Fermi level, and states are counted down to −12 eV. A shell may have gaps between its marks, so its centre is a mean and needn't be a level. Weight in a distant band can pull a mark far out, and the centre too.", "Densities of states are of both spins, and are converged to about 5%, except beside narrow peaks and in dips. Those at the Fermi level are averaged over about 0.1 eV, so beside a steep edge they take in its tail.", "These states are calculated without spin–orbit coupling, which would split Au 5d."], "caution": "Some of these results are doubtful; see the notes after them.", "structure": {"cell": {"a": 4.577, "c": 22.451}, "sites": [["Li", "3a", 0, 0, 0], ["Mg", "6c", 0, 0, 0.1291], ["Mg", "6c", 0, 0, 0.3786], ["Pd", "3b", 0, 0, 0.5], ["Au", "6c", 0, 0, 0.2537]], "relaxed_in": "r²SCAN", "starting_structure": "a calculated one from the Alexandria database"}, "values": {"filled_shells": {"Pd 4d": {"electrons_per_atom": 9.7, "centre_eV": -3.08, "lower_mark_eV": -4.5, "upper_mark_eV": -2.3}, "Au 5d": {"electrons_per_atom": 9.8, "centre_eV": -5.2, "lower_mark_eV": -5.7, "upper_mark_eV": -4.4}}, "states_at_the_fermi_level_per_eV_per_atom": 0.28, "mean_states_per_eV_per_atom_in_ranges_from_the_fermi_level": {"−1.5 to 0 eV": 0.29, "−0.3 to 0 eV": 0.28, "0 to 0.3 eV": 0.29, "0 to 1.5 eV": 0.27}, "shares_at_the_fermi_level_percent": {"Pd 4d": 7, "Au 5d": 4, "the rest": 89}, "states_at_the_fermi_level_per_eV_per_atom_of_its_element": {"Pd 4d": 0.17, "Au 5d": 0.045}}, "ground_state": {"method": "r²SCAN", "program": "our DFT code", "energy_above_hull_meV_per_atom": 0, "magnetic_order": "none"}, "notes_on_the_results": {"notes": ["Within 1.5 eV of the Fermi level the density of states, per eV and atom and averaged over about 0.1 eV, is highest (0.32) at −0.60 eV. Within 1.5 eV of the Fermi level it is lowest (0.23) at the upper end of that range.", "The rest of the states lies in shells that aren't named, such as most elements' outer s, or in no orbital, as between the atoms. At the Fermi level it is so large that the named shells are a poor description. Most metals' empty p shells aren't projected on, so their neighbours' counts and shares take in part of that weight."]}, "run_times": {"this_property": ["Our DFT code, r²SCAN single point with density of states (8 atoms, 9×9×9 k-mesh, 17×17×17 k-mesh for the density of states): 32 s on 16 vCPUs (Intel Xeon)."]}}